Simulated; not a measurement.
{"formula": "KThCl5", "space_group": "C2/c", "property": "refractive index and optical absorption", "method": {"name": "r²SCAN+rVV10 by independent particles, moved to HSE06's gap, without excitons, local fields, phonons or spin–orbit coupling", "program": "dft", "known_error": "In our tests on 54 crystals with direct gaps over 1.2 eV, it missed the refractive index measured below the gap by 3% on average, while Abbe numbers were about a quarter too high, and absorption near the edge was often only half the measured."}, "notes": ["The onsets rest on HSE06's gap, which is too narrow in such halides, and leave out excitons, which lower a real edge and so take back part of that error. In our tests on five, that gap lay from 1.5 eV under the measured edge of absorption to 0.3 above it.", "Coordinates of k are in the reciprocal axes of the conventional cell.", "The remaining notes are on the crystal's structure and ground state.", "The gap of a halide in r²SCAN+rVV10 is typically 25 to 35% too narrow, by our tests.", "With spin–orbit coupling a gap in r²SCAN+rVV10 is usually too narrow, so it needn't be nearer the real one than the gap without."], "caution": "Some of these results are doubtful; see the notes after them.", "values": {"refractive_index_at_long_wavelengths": 1.68, "electronic_permittivity": 2.83, "refractive_index_at_589_nm": 1.71, "refractive_index_at_589_nm_by_polarisation": {"at 17° from c": 1.67, "along b": 1.72, "at 41° from a": 1.73}, "birefringence_at_long_wavelengths": 0.052, "birefringence_at_589_nm": 0.057, "abbe_number": 38, "onset_of_direct_absorption_at_1_per_μm_eV": 5.89, "onset_above_band_gap_eV": 0.0, "onset_of_direct_absorption_at_10_per_μm_eV": 6.14, "direct_absorption_at_589_nm_per_μm": 0, "efficiency_of_an_ideal_solar_cell_0.5_μm_thick_by_direct_absorption_percent": 0.0}, "structure": {"cell": {"a": 11.619, "b": 7.928, "c": 10.946, "beta": 113.57}, "sites": [["K", "4e", 0, 0.4852, 0.25], ["Th", "4a", 0, 0, 0], ["Cl", "4e", 0, 0.0699, 0.25], ["Cl", "8f", 0.0976, 0.306, 1.0139], ["Cl", "8f", 0.2218, 0.1378, 0.6283]], "relaxed_in": "r²SCAN+rVV10", "starting_structure": "a calculated one from the Alexandria database"}, "ground_state": {"method": "r²SCAN+rVV10", "program": "dft", "energy_above_hull_meV_per_atom": 117, "magnetic_order": "none"}, "notes_on_the_results": {"notes": ["Every transition is moved up by 1.01 eV, which makes the least direct gap 5.89 eV, as in HSE06. That is also its band gap.", "The transition across r²SCAN+rVV10's least direct gap, at the zone-boundary point k = (0.5, 0.5, 0), is weak: its Kane energy 2|p|²/m is 0.05 eV, as a mean over polarisations. That is summed over the 2 transitions within about 0.03 eV of the lowest. The first transition at that point whose mean Kane energy is 1 eV or more lies 0.74 eV higher.", "The polarisations' onsets lie close together: their spread, from where one reaches 1 per μm to where all do, is 0.07 eV.", "Up to 13 eV, the mean ε₂, smoothed by 0.1 eV, has peaks of 3.0 at 6.6 eV, 3.7 at 7.9 eV and 3.2 at 10.6 eV.", "Spin–orbit coupling, which is left out, narrows the least direct gap by 0.08 eV, and may move the onsets by as much.", "The remaining notes are on the crystal's structure and ground state.", "The crystal's relaxation moved far from the starting structure.", "The crystal lies 117 meV per atom above another structure of this formula, one from our own calculations in space group C2/c too but with its atoms arranged differently."]}, "run_times": {"this_property": ["HSE06 single point with band energies (14 atoms, 15 k-points, bands at 6 k-points): 24 s on 16 vCPUs (Intel Xeon).", "r²SCAN+rVV10 single point with independent-particle optics (14 atoms, 48 k-points, 160 bands, k·p interpolation between the k-points): 50 s on 4 vCPUs (AMD EPYC).", "r²SCAN+rVV10 single point with independent-particle optics (14 atoms, 48 k-points, 1 k-point for the optics, 68 empty bands): 26 s on 4 vCPUs (AMD EPYC).", "Together these used 11 vCPU-minutes."]}}